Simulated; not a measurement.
{"formula": "RbLuFeS3", "space_group": "P2_1/m", "property": "electric field gradients and quadrupole couplings", "method": {"name": "r²SCAN+rVV10", "program": "dft", "known_error": "In our tests on 74 crystals, none a known magnet or with a U, 83 quadrupole couplings lay typically 10% from the measured ones, but small ones can be far off, and in four salts with nearly degenerate d orbitals Fe's Mössbauer splittings were mostly 1.6 to 3 times too large."}, "notes": ["The gradients are for atoms at rest. Vzz is the tensor's principal value of largest size. A coupling is the size of eQVzz/h, for the isotope's tabulated quadrupole moment Q (Stone, IAEA, INDC(NDS)-0833, 2021). A site's number counts its element's sites in the structure's order.", "Spin–orbit coupling is left out, which can move the gradients at and beside Lu. In our tests it moved some heavy elements' by next to nothing, and Bi's in Bi₂Se₃ by over half.", "The remaining notes are on the crystal's structure and ground state.", "r²SCAN's large moments can open a gap in a chalcogenide or pnictide of Fe, Co or Ni that is really a metal, as FeSe is, though a real gap may also be over twice as wide.", "r²SCAN+rVV10 can choose the wrong magnetic order, or give one to a crystal that really has none.", "r²SCAN puts the magnetic metals Cr, Fe and Co too low in energy beside many of their compounds, so this crystal's energy above the hull may be too high."], "caution": "Some of these results are doubtful; see the notes after them.", "structure": {"cell": {"a": 8.944, "b": 3.865, "c": 9.292, "beta": 109.95}, "sites": [["Rb", "2e", 0.2091, 0.25, 0.2358], ["Lu", "2e", 0.6651, 0.25, 0.1425], ["Fe", "2e", 0.0739, 0.25, 0.5937], ["S", "2e", 0.123, 0.25, 0.8517], ["S", "2e", 0.5323, 0.25, 0.8428], ["S", "2e", 0.8027, 0.25, 0.4602]], "relaxed_in": "r²SCAN+rVV10", "starting_structure": "a calculated one from the Open Quantum Materials Database"}, "values": {"sites": {"Rb": {"Vzz_1e21_V_per_m2": -3.87, "asymmetry": 0.56, "Vzz_axis": "at 35° to its shortest bond (to S)", "isotope": "87Rb", "quadrupole_coupling_size_MHz": 12.5, "highest_NQR_line_MHz": 6.56}, "Lu": {"Vzz_1e21_V_per_m2": 7.27, "asymmetry": 0.31, "isotope": "175Lu", "quadrupole_coupling_size_MHz": 614, "highest_NQR_line_MHz": 130}, "Fe": {"Vzz_1e21_V_per_m2": 6.04, "asymmetry": 0.98}, "S1": {"Vzz_1e21_V_per_m2": 2.93, "asymmetry": 0.11, "isotope": "33S", "quadrupole_coupling_size_MHz": 4.91, "highest_NQR_line_MHz": 2.46}, "S2": {"Vzz_1e21_V_per_m2": 0.48, "asymmetry": 0.22, "isotope": "33S", "quadrupole_coupling_size_MHz": 0.814, "highest_NQR_line_MHz": 0.41}, "S3": {"Vzz_1e21_V_per_m2": -3.28, "asymmetry": 0.29, "isotope": "33S", "quadrupole_coupling_size_MHz": 5.5, "highest_NQR_line_MHz": 2.79}}}, "ground_state": {"method": "r²SCAN+rVV10", "program": "dft", "energy_above_hull_meV_per_atom": 19, "magnetic_order": "antiferromagnetic"}, "notes_on_the_results": {"notes": ["The gradients are those of the magnetic state, whose order, uneven filling of the orbitals or slight distortion can give a site a gradient or an asymmetry that the structure's symmetry forbids. Where it makes a site's atoms differ, the largest is given. Vzz runs from −3.87 to −3.70 at Rb, from +5.54 to +7.27 at Lu, from +4.18 to +6.04 at Fe, from +0.45 to +0.48 at S2 and from −3.28 to −2.05 at S3. An NQR line leaves out the hyperfine field of that order, which would split it.", "Where the asymmetry is near 1, Vzz's sign and axis say little.", "The remaining notes are on the crystal's structure and ground state.", "In its magnetic order, a distortion strains the crystal by up to 0.6% and shifts atoms by up to 0.08 Å, which is averaged out in the structure that is given."]}, "run_times": {"this_property": ["r²SCAN+rVV10 single point with electric field gradients (48 atoms, 36 k-points, spin-polarised): 5.5 min on 16 vCPUs (Intel Xeon)."]}}